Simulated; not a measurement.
{"formula": "Bi5CoFe4O15", "space_group": "P1", "property": "altermagnetism and spin splitting", "method": {"name": "r²SCAN+U (U = 2.3 eV on Co and 2.5 eV on Fe)", "program": "dft", "known_error": "Its classing of a given order agreed with a second analysis for all 137 antiferromagnets in our tests, so it is as sure as the calculated order and structure."}, "notes": ["The values leave out spin–orbit coupling.", "The remaining notes are on the crystal's structure and ground state.", "In our tests on oxides, the gap in r²SCAN with a U missed measured ones by 0.5 eV on average, and was about as often too wide as too narrow.", "With spin–orbit coupling a gap in r²SCAN+U is usually too narrow, so it needn't be nearer the real one than the gap without.", "r²SCAN+U can choose the wrong magnetic order, or give one to a crystal that really has none."], "caution": "The crystal's structure or ground state is in some doubt; see the notes after the results.", "structure": {"cell": {"a": 3.755, "b": 5.972, "c": 15.083, "alpha": 87.53, "beta": 88.56, "gamma": 88.5}, "sites": [["Bi", "1a", 0, 0, 0], ["Bi", "1a", -0.0006, 0.7978, 0.5982], ["Bi", "1a", -0.006, 0.4007, 0.7997], ["Bi", "1a", 0.0239, 0.1825, 0.404], ["Bi", "1a", -0.0008, 0.5988, 0.2014], ["Co", "1a", 0.5547, 0.7146, 0.423], ["Fe", "1a", 0.5499, 0.3222, 0.625], ["Fe", "1a", 0.5547, 0.1204, 0.2276], ["Fe", "1a", 0.553, 0.5205, 0.0267], ["Fe", "1a", 0.5512, 0.9208, 0.8259], ["O", "1a", 0.0485, 0.4031, 0.6536], ["O", "1a", 0.052, 0.1956, 0.257], ["O", "1a", 0.0517, 0.601, 0.0551], ["O", "1a", 0.0502, -0.0008, 0.8547], ["O", "1a", 0.0512, 0.8084, 0.4524], ["O", "1a", 0.5613, 0.3985, 0.1531], ["O", "1a", 0.5549, 0.6042, 0.5505], ["O", "1a", 0.5577, 0.2012, 0.7517], ["O", "1a", 0.5527, 0.0099, 0.3566], ["O", "1a", 0.5577, 0.8032, 0.9534], ["O", "1a", 0.5795, 0.4905, 0.3521], ["O", "1a", 0.5857, 0.2756, 0.9556], ["O", "1a", 0.5796, 0.077, 0.5547], ["O", "1a", 0.5842, 0.8708, 0.1591], ["O", "1a", 0.5801, 0.6726, 0.7565]], "relaxed_in": "r²SCAN+U (U = 2.3 eV on Co and 2.5 eV on Fe)", "starting_structure": "a calculated one from the Materials Project"}, "values": {"is_altermagnet": false, "largest_spin_moment_within_a_sphere_μB": 3.76}, "ground_state": {"method": "r²SCAN+U", "program": "dft", "energy_above_hull_meV_per_atom": 16, "magnetic_order": "antiferromagnetic"}, "notes_on_the_results": {"notes": ["In the calculated order, spins are opposed in all of the Co–Fe2 pairs at 3.73 Å and in all of the Co–Co pairs at 3.76 Å. An element's sites are numbered as they come in the structure. The real crystal's pattern can be another.", "It isn't an altermagnet, since a translation takes one spin's atoms to the other's, which makes the two spins' bands the same at every k-point. None of the orders that were searched is one.", "The remaining notes are on the crystal's structure and ground state.", "The crystal's relaxation moved far from the starting structure.", "The ground state's band edges weren't searched for again with spin–orbit coupling, so its gap with that may be too wide."]}}